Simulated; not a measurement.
{"formula": "Ca3RhPd", "space_group": "Fmmm", "property": "orbital make-up of the electronic states", "method": {"name": "r²SCAN, with Löwdin's projections of the states", "program": "our DFT code", "known_error": "In our tests on 61 crystals, our DFT code and VASP agreed within 0.05 eV on a centre and 1 point on a share nine times in ten, but another choice of orbitals often changes a share by 10 to 60% of itself, and typically moves a centre by 0.1 eV, or by 0.3 for an early metal's d and 0.7 for a metal's p."}, "notes": ["Our DFT code projects the states on free atoms' orbitals, made orthogonal by Löwdin's method, and our own script averages over energy, so counts and shares are approximate.", "A shell's centre is the mean energy of the middle 80% of its filled states, over all its element's atoms, and its marks are the means around their 10% and 90% points. Its count includes its share of the bonds, so a formally empty shell has one too.", "Energies are from the Fermi level, and states are counted down to −12 eV. A shell may have gaps between its marks, so its centre is a mean and needn't be a level. Weight in a distant band can pull a mark far out, and the centre too.", "Densities of states are of both spins, and are converged to about 5%, except beside narrow peaks and in dips. Those at the Fermi level are averaged over about 0.1 eV, so beside a steep edge they take in its tail.", "The empty d shell of Ca is projected on for the shares, and not for the counts.", "The d shell of Ca is wide enough to take in part of the neighbours' states, so its weight at the Fermi level can be too high."], "caution": "Some of these results are doubtful; see the notes after them.", "values": {"filled_shells": {"Rh 4d": {"electrons_per_atom": 9.0, "centre_eV": -1.82, "lower_mark_eV": -2.5, "upper_mark_eV": -1.1}, "Pd 4d": {"electrons_per_atom": 9.7, "centre_eV": -2.73, "lower_mark_eV": -3.4, "upper_mark_eV": -2.0}}, "states_at_the_fermi_level_per_eV_per_atom": 0.41, "mean_states_per_eV_per_atom_in_ranges_from_the_fermi_level": {"−1.5 to 0 eV": 0.59, "−0.3 to 0 eV": 0.41, "0 to 0.3 eV": 0.5, "0 to 1.5 eV": 0.56}, "shares_at_the_fermi_level_percent": {"Ca 3d": 43, "Rh 4d": 11, "Pd 4d": 5, "the rest": 41}, "states_at_the_fermi_level_per_eV_per_atom_of_its_element": {"Ca 3d": 0.29, "Rh 4d": 0.22, "Pd 4d": 0.11}}, "structure": {"cell": {"a": 6.29, "b": 9.733, "c": 15.748}, "sites": [["Ca", "8i", 0, 0, 0.188], ["Ca", "16m", 0, 0.1812, 0.3956], ["Rh", "8f", 0.25, 0.25, 0.25], ["Pd", "8g", 0.2091, 0, 0]], "relaxed_in": "r²SCAN", "starting_structure": "a calculated one from the Alexandria database"}, "ground_state": {"method": "r²SCAN", "program": "our DFT code", "energy_above_hull_meV_per_atom": 50, "magnetic_order": "none"}, "notes_on_the_results": {"notes": ["Within 1.5 eV of the Fermi level the density of states, per eV and atom and averaged over about 0.1 eV, is highest (1.29) at the lower end of that range. Within 1.5 eV of the Fermi level it is lowest (0.37) at −0.60 eV.", "The rest of the states lies in shells that aren't named, such as most elements' outer s, or in no orbital, as between the atoms. At the Fermi level it is so large that the named shells are a poor description. Most metals' empty p shells aren't projected on, so their neighbours' counts and shares take in part of that weight."]}, "run_times": {"this_property": ["Our DFT code, r²SCAN single point with density of states, 2 runs (10 atoms, 7×7×7 k-mesh, 13×13×13 k-mesh for the density of states): 44 s each on 16 vCPUs (AMD EPYC).", "Of these, the runs added for the analysis of the shells (methods run: r²SCAN) used 12 vCPU-minutes.", "Of these, the runs added for the analysis of the Fermi level (methods run: r²SCAN) used 12 vCPU-minutes.", "A calculation may also rest on runs that weren't added for it."]}}